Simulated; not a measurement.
{"formula": "FeO(OH)", "space_group": "Pmn2_1", "property": "electric field gradients and quadrupole couplings", "method": {"name": "r²SCAN+U (U = 2.5 eV on Fe)", "program": "dft", "known_error": "In our tests on 74 crystals, none a known magnet or with a U, 83 quadrupole couplings lay typically 10% from the measured ones, but small ones can be far off, and in four salts with nearly degenerate d orbitals Fe's Mössbauer splittings were mostly 1.6 to 3 times too large."}, "notes": ["The gradients are for atoms at rest. Vzz is the tensor's principal value of largest size. A coupling is the size of eQVzz/h, for the isotope's tabulated quadrupole moment Q (Stone, IAEA, INDC(NDS)-0833, 2021). A site's number counts its element's sites in the structure's order.", "The gradients are those of the magnetic state, whose order, uneven filling of the orbitals or slight distortion can give a site a gradient or an asymmetry that the structure's symmetry forbids. Where it makes a site's atoms differ, the largest is given. An NQR line leaves out the hyperfine field of that order, which would split it.", "Our tests had no ²H. Where water or a CH₃, NH₃ or NH₄ group turns, a measured coupling is an average, and can be far smaller.", "The remaining notes are on the crystal's structure and ground state.", "The measured crystal that matches it was made under high pressure, and may be only metastable at normal pressure.", "A real form can lie above another if it is made at high pressure or temperature. DFT can also misrank two forms, as r²SCAN puts rutile above anatase, and hcp Co above bcc.", "In our tests on oxides, the gap in r²SCAN with a U missed measured ones by 0.5 eV on average, and was about as often too wide as too narrow.", "r²SCAN+U can choose the wrong magnetic order, or give one to a crystal that really has none."], "structure": {"cell": {"a": 3.011, "b": 4.457, "c": 4.967}, "sites": [["Fe", "2a", 0, 0.2197, 0], ["O", "2a", 0, 0.0068, 0.3399], ["O", "2a", 0, 0.4955, 0.6447], ["H", "2a", 0, 0.3199, 0.5202]], "relaxed_in": "r²SCAN+U (U = 2.5 eV on Fe)", "starting_structure": "a measured one from the Crystallography Open Database"}, "values": {"sites": {"Fe": {"Vzz_1e21_V_per_m2": 1.76, "asymmetry": 0.5}, "O1": {"Vzz_1e21_V_per_m2": -3.87, "asymmetry": 0.75, "Vzz_axis": "towards a neighbouring H", "isotope": "17O", "quadrupole_coupling_size_MHz": 2.4, "highest_NQR_line_MHz": 0.66}, "O2": {"Vzz_1e21_V_per_m2": 6.68, "asymmetry": 0.5, "Vzz_axis": "towards a neighbouring H", "isotope": "17O", "quadrupole_coupling_size_MHz": 4.13, "highest_NQR_line_MHz": 1.19}, "H": {"Vzz_1e21_V_per_m2": 2.8, "asymmetry": 0.06, "isotope": "2H", "quadrupole_coupling_size_MHz": 0.193, "highest_NQR_line_MHz": 0.148}}}, "ground_state": {"method": "r²SCAN+U", "program": "dft", "energy_above_hull_meV_per_atom": 6, "magnetic_order": "antiferromagnetic"}, "notes_on_the_results": {"notes": ["By Löwdin's projections, O1's p orbital along the axis of Vzz holds 1.76 electrons, and the two across it 1.71 each on average; O2's p orbital along the axis of Vzz holds 1.58 electrons, and the two across it 1.80 each on average. These counts move charge from anions to cations, so they compare only between sites with like neighbours, and to about 0.03 electron. In our tests such counts followed large changes of a gradient, but not always those of about 10%.", "The remaining notes are on the crystal's structure and ground state.", "The crystal lies 6 meV per atom above another structure of this formula, a measured one (COD 2211652) in space group Pnma."]}, "run_times": {"this_property": ["r²SCAN+U single point with electric field gradients (8 atoms, 540 k-points, spin-polarised): 62 s on 4 vCPUs (AMD EPYC).", "r²SCAN+U single point (8 atoms, 540 k-points, spin-polarised): 77 s on 4 vCPUs (AMD EPYC).", "Together these used 9.3 vCPU-minutes."]}}